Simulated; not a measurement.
{"formula": "CsLiNpO3", "space_group": "Cmcm", "property": "relaxed structure and formation energy", "method": {"name": "r²SCAN", "program": "dft", "known_error": "On compounds of Pa to Cm in our tests, with or without rVV10, it missed over 50 measured formation enthalpies by 0.07 to 0.08 eV per atom and 147 volumes by 2.2% on average."}, "notes": ["A learned potential took the relaxation's first steps, and DFT finished it. No distortion of lower symmetry was looked for, except any that an order of spins or orbitals brings, so the crystal may be unstable against one.", "The values with spin–orbit coupling rest on a further run, with no atom moved and the spins started along c. All the others leave it out. With Pa to Cm we haven't tested the coupling's effect on the formation energy against measurement, and it can differ much between functionals and between programs.", "The hull is built from a list of measured and predicted phases of these elements, in the same method. Most of those were relaxed by a learned potential and then loosely by DFT, which in a few left the potential's cell as it was.", "In our tests the cohesive energies of Th to Cm missed by up to 1 eV per atom.", "A label such as O1 counts that element's sites, in the structure's order.", "The formation energy is relative to bcc Cs, bcc Li, α-Np and O₂ molecules.", "Our list of phases has no other structure of this formula, so none was compared.", "A partly filled 5f shell has several states in r²SCAN, and a calculation can end in one that is up to 0.1 eV per atom above the lowest, with another gap and another ranking of the magnetic orders.", "The moments on neptunium are the spins alone, without the orbital moment, which opposes the spin and is usually as large or larger. The real moments on neptunium, and their order, may be quite different, or they may vanish.", "Neptunium has no stable isotope, so this crystal is radioactive.", "With spin–orbit coupling a gap in r²SCAN is usually too narrow, so it needn't be nearer the real one than the gap without.", "r²SCAN can choose the wrong magnetic order, or give one to a crystal that really has none."], "caution": "Some of these results are doubtful; see the notes after them.", "values": {"formation_energy_eV_per_atom": -2.697, "energy_above_hull_meV_per_atom": 0, "cohesive_energy_eV_per_atom": 5.22, "band_gap_eV": 1.1, "gap_is_direct": false, "least_direct_gap_eV": 1.19, "density_g_per_cm3": 6.74, "volume_Å3_per_atom": 17.45, "magnetic_order": "ferromagnetic", "kind_of_order_is_decided_in_this_method": false, "net_moment_μB_per_formula_unit": 3.0, "formation_energy_with_spin_orbit_eV_per_atom": -2.696, "band_gap_with_spin_orbit_eV": 0.99, "dimensions_of_bonding": 3, "is_polar": false, "nearest_neighbours_Å": {"Li–O": 1.91, "Np–O": 2.26, "Cs–O": 3.23}, "neighbours": {"Cs": "8 O (4 at 3.23 and 4 at 3.32 Å) [1 more O at 3.84 Å]", "Li": "4 O (2 at 1.91 and 2 at 2.02 Å) [LiO₄, with angles of 100, 124 and 136°]", "Np": "6 O (4 at 2.26 and 2 at 2.28 Å) [NpO₆ octahedron, angles 76 to 104°]", "O1": "2 Li at 2.02 Å (124° apart), 2 Np at 2.28 Å and 2 Cs at 3.23 Å", "O2": "1 Li at 1.91 Å, 2 Np at 2.26 Å and 3 Cs (1 at 3.23 and 2 at 3.32 Å)"}, "shortest_distances_of_other_pairs_Å": {"Li–Np": 2.93, "Cs–Li": 3.39, "Cs–Cs": 3.57, "Li–Li": 3.57, "Np–Np": 3.57}, "lowest_mixture_of_other_formulas": [{"formula": "NpO2", "space_group": "Fm-3m", "share_of_atoms": 0.417, "formation_energy_eV_per_atom": -3.689, "structure_is_from": "the Materials Project"}, {"formula": "Cs4NpO5", "space_group": "I4/m", "share_of_atoms": 0.278, "formation_energy_eV_per_atom": -2.324, "structure_is_by_analogy": true}, {"formula": "Li2O", "space_group": "Fm-3m", "share_of_atoms": 0.25, "formation_energy_eV_per_atom": -1.982, "structure_is_from": "the Materials Project"}, {"formula": "Cs", "share_of_atoms": 0.056}], "energy_above_that_mixture_meV_per_atom": -19}, "structure": {"cell": {"a": 3.567, "b": 13.065, "c": 8.985}, "sites": [["Cs", "4c", 0, 0.266, 0.25], ["Li", "4c", 0, 0.5451, 0.25], ["Np", "4a", 0, 0, 0], ["O", "4c", 0, 0.972, 0.25], ["O", "8f", 0, 0.4, 0.5525]], "relaxed_in": "r²SCAN", "before_relaxation": {"source": "a calculated one from the Alexandria database", "space_group": "Cmcm", "cell": {"a": 3.573, "b": 13.276, "c": 8.952}, "sites": [["Cs", "4c", 0, 0.2685, 0.25], ["Li", "4c", 0, 0.5451, 0.25], ["Np", "4a", 0, 0, 0], ["O", "4c", 0, 0.9725, 0.25], ["O", "8f", 0, 0.4011, 0.548]]}}, "notes_on_the_results": {"notes": ["Through its 4 O, Li shares edges with 4 Np, and corners with 2 Li (Li–O–Li 124°). Through its 6 O, Np shares edges with 4 Li and 2 Np, and corners with 2 Np (Np–O–Np 161°). That count leaves out Cs.", "The relaxed crystal is itself among the listed phases, one from Alexandria.", "The magnetic order is undecided, since the lowest states are too close to rank with confidence.", "The band gap is indirect, from the zone-boundary point k = (0, 1, 0) to a point near k = (0.37, 0, 0). Both edges of the gap belong to the majority spin. The least direct gap within one spin lies at a point near k = (0.39, 0.33, 0). r²SCAN puts the filled 5f levels of neptunium too high and the empty ones too low, so the real gap may be much wider than r²SCAN's, as it was by 1.5 to 2 eV in our tests of three dioxides. Here k is in the reciprocal axes of the conventional cell."]}, "run_times": {"relaxation_and_ground_state": ["The learned potential PET-OMat, first guess at the structure, which DFT may not use (12 atoms): 7 s on 4 vCPUs (AMD EPYC).", "r²SCAN single point, 13 runs: from 17 s (12 atoms, 48 k-points, light settings) to 2.3 min (24 atoms, 24 k-points, spin-polarised, light settings) on 4 vCPUs (Intel Xeon), summing to 14 min.", "r²SCAN single point, 5 runs (spin-polarised): from 49 s (12 atoms, 270 k-points) to 2.5 min (48 atoms, 36 k-points, light settings) on 16 vCPUs (Intel Xeon), summing to 8.0 min.", "r²SCAN relaxation (12 atoms, 40 k-points, spin-polarised, 8 steps): 3.1 min on 4 vCPUs (Intel Xeon).", "r²SCAN single point with band energies, 2 runs (12 atoms, 320 k-points, spin-polarised): 27 s (bands at 43 k-points) and 64 s (bands at 83 k-points) on 16 vCPUs.", "r²SCAN single point with band energies (12 atoms, 48 k-points, bands at 16 k-points, spin-polarised): 52 s on 4 vCPUs (Intel Xeon).", "r²SCAN+SOC single point with band energies, 2 runs (12 atoms, 48 k-points): 2.5 min (bands at 16 k-points) and 5.5 min (with a search for the band edges over many further k-points) on 16 vCPUs (Intel Xeon).", "Together these used 5.9 vCPU-hours."]}}